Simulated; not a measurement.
{"formula": "GaV2O5", "space_group": "C2/c", "property": "Bader charges", "method": {"name": "r²SCAN+U (U = 1 eV on V), with Bader's analysis of the density", "program": "our DFT code", "known_error": "In our tests on over 100 crystals, our DFT code's and VASP's mean charges of an element differed by 0.01 e in the median, and by about 0.3 e at most, in perchlorates, where our DFT code's match a calculation with all the electrons."}, "notes": ["Sites are numbered by element in the order of the structure's list, and are given only where an element's atoms differ by 0.05 e or more.", "A Bader charge is not an oxidation state: in a salt it's usually smaller, and in an alloy it also counts how the atoms share the space.", "Our own script averages the atoms' charges, and gives any maximum of the density on a bond between two like atoms of a non-metal or metalloid to those atoms.", "The remaining notes are on the crystal's structure and ground state.", "In our tests on oxides, the gap in r²SCAN with a U missed measured ones by 0.5 eV on average, and was about as often too wide as too narrow.", "r²SCAN+U can choose the wrong magnetic order, or give one to a crystal that really has none."], "structure": {"cell": {"a": 7.597, "b": 7.853, "c": 7.428, "beta": 121.1}, "sites": [["Ga", "4e", 0, 0.3705, 0.25], ["V", "4a", 0, 0, 0], ["V", "4c", 0.25, 0.25, 0], ["O", "4e", 0, 0.8911, 0.25], ["O", "8f", 0.0363, 0.2452, 0.0691], ["O", "8f", 0.2189, 0.488, 0.8883]], "relaxed_in": "r²SCAN+U (U = 1 eV on V)", "starting_structure": "a calculated one from the Alexandria database"}, "values": {"mean_charges_e": {"Ga": 2.0, "V": 2.1, "O": -1.24}, "charges_of_unlike_sites_e": {"V1": 2.21, "V2": 2.0}, "mean_basin_volumes_Å3": {"Ga": 8.7, "V": 7.9, "O": 14.1}}, "ground_state": {"method": "r²SCAN+U", "program": "our DFT code", "energy_above_hull_meV_per_atom": 112, "magnetic_order": "antiferromagnetic"}, "notes_on_the_results": {"notes": ["The remaining notes are on the crystal's structure and ground state.", "Another structure of this formula, one from the Materials Project in space group P-1, lies 111 meV per atom below the crystal."]}, "run_times": {"this_property": ["Our DFT code, r²SCAN+U single point with Bader charges (16 atoms, 200 k-points, spin-polarised): 44 s on 16 vCPUs (AMD EPYC)."]}}